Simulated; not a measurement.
{"formula": "TaTeO5", "space_group": "P1", "property": "second-order optical susceptibility", "method": {"name": "r²SCAN perturbation theory to third order, for the electrons at low frequency with the ions held", "program": "The DFT code, with our own scripts for the figures over directions", "known_error": "In our tests on 17 crystals with gaps over 1.5 eV in r²SCAN, a main entry was typically 15% from the one measured with infrared light and at worst 3 times it, in NaNO₂, and small entries were far rougher."}, "notes": ["The response has local fields but no excitons, and keeps r²SCAN's own gap, which is about 2.8 eV on its k-mesh, though a mesh can miss the band edges.", "d is half of χ⁽²⁾, in Voigt's notation with x along a and y in the plane of a and b. Symmetry, and Kleinman's at low frequency, gives the entries that aren't listed, and all change sign in the inverted crystal.", "A powder's d is Kurtz and Perry's root mean square over orientations, which ignores phase matching. The largest d is a size, without its sign.", "The values leave out spin–orbit coupling.", "The remaining notes are on the crystal's structure and ground state.", "The gap in r²SCAN is typically 20 to 30% too narrow, by our tests."], "values": {"powder_d_pm_per_V": 12.1, "largest_d_with_pump_and_harmonic_polarised_alike_pm_per_V": 22.8, "light_polarised_for_that_d": "at θ = 58° from z and φ = −140° from x", "d_pm_per_V": {"d12": 10.8, "d13": 7.59, "d23": 6.9, "d11": 5.99, "d31": -5.55, "d16": 3.65, "d33": 1.57, "d14": -1.01, "d32": -0.83, "d22": 0.06}, "refractive_indices_for_light_polarised": {"at θ = 71° from z and φ = −29° from x": 2.138, "at θ = 29° from z and φ = 100° from x": 2.276, "at θ = 69° from z and φ = −127° from x": 2.384}, "miller_ratio_pm_per_V": 0.17}, "structure": {"cell": {"a": 4.83, "b": 5.51, "c": 7.335, "alpha": 69.7, "beta": 73.77, "gamma": 76.38}, "sites": [["Ta", "1a", 0, 0, 0], ["Ta", "1a", 0.0314, 1.002, 0.5026], ["Te", "1a", 0.4866, 0.5218, 0.7205], ["Te", "1a", 0.5301, 0.506, 0.2197], ["O", "1a", 0.1669, 0.6626, 0.1496], ["O", "1a", 0.1944, 0.8272, 0.7694], ["O", "1a", 0.206, 0.2958, 0.8259], ["O", "1a", 0.3372, 0.2081, 0.3904], ["O", "1a", 0.3469, 0.6736, 0.4727], ["O", "1a", 0.6279, 0.3913, 0.9635], ["O", "1a", 0.6537, 0.8955, 0.0303], ["O", "1a", 0.7609, 0.7517, 0.6135], ["O", "1a", 0.7664, 0.2618, 0.6134], ["O", "1a", 0.9585, 0.0853, 0.2426]], "relaxed_in": "r²SCAN", "starting_structure": "a calculated one from the Alexandria database"}, "ground_state": {"method": "r²SCAN", "program": "dft", "energy_above_hull_meV_per_atom": 64, "magnetic_order": "none"}, "notes_on_the_results": {"notes": ["Miller's ratio is the powder's d over the cube of the mean linear susceptibility. The run bounds its own numerical error at 0.03 pm/V in an entry of d."]}, "run_times": {"this_property": ["r²SCAN DFPT Raman tensors and χ⁽²⁾ with their ground state (14 atoms, 60 k-points, 144-point k-mesh for the density and further k-points of its own for the field's response): 9.3 min on 16 vCPUs (Intel Xeon)."]}}